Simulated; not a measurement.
{"formula": "CaNpO2(SeO3)2", "space_group": "P-1", "property": "relaxed structure and formation energy", "method": {"name": "r²SCAN+U (U = 1 eV on Np)", "program": "dft", "known_error": "On 18 oxides and halides of Np and Pu in our tests, each left out of the fit of its elements' energies, it missed measured formation enthalpies by 0.04 eV per atom on average, but, partly against estimated enthalpies, it put some halides 0.05 to 0.27 too low."}, "notes": ["A learned potential took the relaxation's first steps, and DFT finished it. No distortion of lower symmetry was looked for, except any that an order of spins or orbitals brings, so the crystal may be unstable against one.", "The values with spin–orbit coupling rest on a further run, with no atom moved and the spins started along c. All the others leave it out.", "The hull is built from a list of measured and predicted phases of these elements, in the same method. Most of those were relaxed by a learned potential and then loosely by DFT, which in a few left the potential's cell as it was.", "The energies of the metals with a U, and of O₂, F₂ and Cl₂, each have a shift that is fitted to measured formation enthalpies.", "A label such as Se1 counts that element's sites, in the structure's order.", "The formation energy is relative to fcc Ca, Np's fitted energy, trigonal Se and O₂'s fitted energy.", "Our list of phases has no other structure of this formula, so none was compared.", "The moments on neptunium are the spins alone, without the orbital moment, which opposes the spin and is usually as large or larger. The real moments on neptunium, and their order, may be quite different, or they may vanish.", "Neptunium has no stable isotope, so this crystal is radioactive.", "The formation energy isn't corrected for spin–orbit coupling.", "In our tests on NpO₂ and PuO₂, the gap in r²SCAN+U was 0.9 to 1.4 eV too narrow (against the measured gaps in McCleskey et al., J. Appl. Phys. 113, 013515, 2013).", "With spin–orbit coupling a gap in r²SCAN+U is usually too narrow, so it needn't be nearer the real one than the gap without.", "r²SCAN+U can choose the wrong magnetic order, or give one to a crystal that really has none."], "caution": "Some of these results are doubtful; see the notes after them.", "values": {"formation_energy_eV_per_atom": -2.106, "energy_above_hull_meV_per_atom": 0, "band_gap_eV": 1.82, "gap_is_direct": false, "least_direct_gap_eV": 1.87, "density_g_per_cm3": 5.09, "volume_Å3_per_atom": 15.29, "magnetic_order": "antiferromagnetic", "kind_of_order_is_decided_in_this_method": false, "net_moment_μB_per_formula_unit": 0.0, "band_gap_with_spin_orbit_eV": 1.58, "dimensions_of_bonding": 3, "is_polar": false, "nearest_neighbours_Å": {"Se–O": 1.67, "Np–O": 1.76, "Ca–O": 2.32}, "neighbours": {"Ca": "8 O at 2.32 to 2.85 Å", "Np": "7 O (2 at 1.76 to 1.78 and 5 at 2.28 to 2.61 Å, the nearest two 178° apart)", "Se1 and Se2": "3 O at 1.67 to 1.78 Å [SeO₃ trigonal pyramid]", "O1": "1 Np at 1.76 Å", "O2": "1 Se at 1.78 Å, 1 Np at 2.28 Å and 2 Ca at 2.62 and 2.85 Å", "O3 and O8": "1 Se at 1.67 to 1.68 Å and 2 Ca at 2.32 to 2.41 Å", "O4": "1 Se at 1.70 Å, 1 Np at 2.44 Å and 1 Ca at 2.45 Å", "O5": "1 Se at 1.70 Å and 1 Np at 2.28 Å", "O6": "1 Np at 1.78 Å and 1 Ca at 2.53 Å", "O7": "1 Se at 1.72 Å and 2 Np at 2.37 and 2.61 Å"}, "shortest_distances_of_other_pairs_Å": {"Ca–Ca": 3.8, "Ca–Np": 3.99}, "lowest_mixture_of_other_formulas": [{"formula": "Np3O4(SeO3)3", "space_group": "Pbca", "share_of_atoms": 0.528, "formation_energy_eV_per_atom": -2.22, "structure_is_from": "the Materials Project"}, {"formula": "CaSeO4", "space_group": "Cmce", "share_of_atoms": 0.333, "formation_energy_eV_per_atom": -1.914, "structure_is_from": "the Materials Project"}, {"formula": "CaSeO3", "space_group": "P2_1/c", "share_of_atoms": 0.139, "formation_energy_eV_per_atom": -2.127, "structure_is_from": "the Materials Project"}], "energy_above_that_mixture_meV_per_atom": -1}, "structure": {"cell": {"a": 5.565, "b": 6.666, "c": 11.035, "alpha": 103.41, "beta": 93.55, "gamma": 110.96}, "sites": [["Ca", "2i", 0.1691, 0.248, 0.4368], ["Np", "2i", 0.3327, 0.7345, 0.8315], ["Se", "2i", 0.1872, 0.1865, 0.8738], ["Se", "2i", 0.2381, 0.7057, 0.3519], ["O", "2i", 0.0577, 0.6453, 0.9052], ["O", "2i", 0.0571, 0.5181, 0.649], ["O", "2i", 0.1783, 0.904, 0.4552], ["O", "2i", 0.1713, 0.9782, 0.7464], ["O", "2i", 0.3927, 0.4169, 0.8386], ["O", "2i", 0.3942, 0.181, 0.2483], ["O", "2i", 0.3922, 0.1284, 0.9704], ["O", "2i", 0.4282, 0.6245, 0.4361]], "relaxed_in": "r²SCAN+U (U = 1 eV on Np)", "before_relaxation": {"source": "a guess, made by putting other elements into another crystal's structure, and relaxing or resizing it with learned potentials", "space_group": "P-1", "cell": {"a": 5.641, "b": 6.703, "c": 11.161, "alpha": 103.84, "beta": 93.77, "gamma": 110.71}, "sites": [["Ca", "2i", 0.1733, 0.2439, 0.4327], ["Np", "2i", 0.3288, 0.7308, 0.8316], ["Se", "2i", 0.193, 0.1854, 0.876], ["Se", "2i", 0.2322, 0.7005, 0.3544], ["O", "2i", 0.0529, 0.6502, 0.9048], ["O", "2i", 0.0542, 0.5232, 0.6491], ["O", "2i", 0.1656, 0.8988, 0.4542], ["O", "2i", 0.1701, 0.9751, 0.7485], ["O", "2i", 0.3818, 0.4143, 0.8365], ["O", "2i", 0.4012, 0.1939, 0.2496], ["O", "2i", 0.4091, 0.1344, 0.9676], ["O", "2i", 0.4226, 0.6278, 0.4429]]}}, "notes_on_the_results": {"notes": ["The lowest orders that were compared lie within 1 meV per magnetic atom of each other, so in this method the crystal would order only below about 10 K, if at all, unless other pairs of spins couple more strongly.", "Through its 8 O, Ca shares edges with 3 Ca, 1 Np and 2 Se, and corners with 2 Np and 3 Se. Through its 7 O, Np shares edges with 1 Ca, 1 Np and 1 Se, and corners with 2 Ca and 3 Se. Through its 3 O, Se1 shares an edge with 1 Np, and corners with 1 Ca and 2 Np. Through its 3 O, Se2 shares edges with 2 Ca, and corners with 2 Ca and 1 Np.", "The relaxed crystal is itself among the listed phases, one built by analogy with a form of CaUSe₂O₈.", "The magnetic order is undecided, since the lowest states are too close to rank with confidence.", "The gap depends on the order: in r²SCAN+U and on the same k-points, another state, with a net moment of 1.0 μB per formula unit, has a gap that is 0.08 eV narrower.", "Occupations of the f shells' natural orbitals, out of 1 for each spin, with U = 1 eV on Np: Np, majority 1.00, 0.63, 0.28 × 2, 0.13, 0.09, 0.04 and minority 0.59, 0.25 × 2, 0.10, 0.07, 0.04, 0.01. These 5f orbitals are found without spin–orbit coupling, which would mix them, so the real states are combinations of them.", "The electrons with a U may settle in several states, and this is the lowest that a search found in this cell.", "The band gap is indirect, from the zone-boundary point k = (0, 0.5, −0.5) to the zone-boundary point k = (0.5, 0, −0.5). The least direct gap lies at a point near k = (0.23, 0.13, −0.58). Here k is in the reciprocal axes of the conventional cell."]}, "run_times": {"relaxation_and_ground_state": ["The learned potential PET-OMat, first guess at the structure, which DFT may not use (24 atoms): 15 s on 4 vCPUs (AMD EPYC).", "r²SCAN+U single point, 29 runs (spin-polarised): from 24 s (24 atoms, 30 k-points, light settings) to 5.1 min (24 atoms, 120 k-points) on 16 vCPUs (Intel Xeon), summing to 30 min.", "r²SCAN+U single point (24 atoms, 24 k-points, light settings): 70 s on 4 vCPUs (Intel Xeon).", "r²SCAN+U search for the lowest filling of the orbitals, 2 runs (24 atoms, 12 k-points, spin-polarised, light settings): 1.7 to 2.0 min each on 4 vCPUs (Intel Xeon).", "r²SCAN+U relaxation (24 atoms, 24 k-points, spin-polarised, 10 steps): 4.0 min on 16 vCPUs (Intel Xeon).", "r²SCAN+U single point with band energies, 3 runs (24 atoms, spin-polarised): from 1.7 min (18 k-points, bands at 14 k-points) to 9.4 min (120 k-points, bands at 131 k-points) on 16 vCPUs (Intel Xeon), summing to 17 min.", "r²SCAN+U+SOC single point with band energies (24 atoms, 18 k-points, bands at 14 k-points): 5.2 min on 16 vCPUs (Intel Xeon).", "r²SCAN+U+SOC single point with band energies (24 atoms, 18 k-points, with a search for the band edges over many further k-points): 39 min on 32 vCPUs (Intel Xeon).", "Together these used 36 vCPU-hours."]}}